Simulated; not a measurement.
{"formula": "LaNiP", "space_group": "P6_3/mmc", "property": "orbital make-up of the electronic states", "method": {"name": "r²SCAN, with Löwdin's projections of the states", "program": "our DFT code", "known_error": "In our tests on 61 crystals, our DFT code and VASP agreed within 0.05 eV on a centre and 1 point on a share nine times in ten, but another choice of orbitals often changes a share by 10 to 60% of itself, and typically moves a centre by 0.1 eV, or by 0.3 for an early metal's d and 0.7 for a metal's p."}, "notes": ["Our DFT code projects the states on free atoms' orbitals, made orthogonal by Löwdin's method, and our own script averages over energy, so counts and shares are approximate.", "A shell's centre is the mean energy of the middle 80% of its filled states, over all its element's atoms, and its marks are the means around their 10% and 90% points. Its count includes its share of the bonds, so a formally empty shell has one too.", "Energies are from the Fermi level, and states are counted down to −12 eV, or −17 for La 5d and P 3p. A shell may have gaps between its marks, so its centre is a mean and needn't be a level. Weight in a distant band can pull a mark far out, and the centre too.", "Densities of states are of both spins, and are converged to about 5%, except beside narrow peaks and in dips. Those at the Fermi level are averaged over about 0.1 eV, so beside a steep edge they take in its tail.", "The rest of the states lies in shells that aren't named, such as most elements' outer s, or in no orbital, as between the atoms. Most metals' empty p shells aren't projected on, so their neighbours' counts and shares take in part of that weight.", "The d shell of La is wide enough to take in part of the neighbours' states, so its weight in the filled states and at the Fermi level can be too high.", "The f shell of La is empty in the free atom, so its count is mixed in from other states, and its weight in the filled states and at the Fermi level depends much on the projection.", "The remaining notes are on the crystal's structure and ground state.", "A crystal with this formula and space group has been made, but this one began from another, predicted structure, and needn't have the same arrangement of atoms."], "structure": {"cell": {"a": 4.008, "c": 8.256}, "sites": [["La", "2a", 0, 0, 0], ["Ni", "2c", "1/3", "2/3", 0.25], ["P", "2d", "1/3", "2/3", 0.75]], "relaxed_in": "r²SCAN", "starting_structure": "a calculated one from the Open Quantum Materials Database"}, "values": {"filled_shells": {"La 5d": {"electrons_per_atom": 2.2, "centre_eV": null, "lower_mark_eV": null, "upper_mark_eV": -0.6}, "La 4f": {"electrons_per_atom": 0.2, "centre_eV": -1.97, "lower_mark_eV": -5.1, "upper_mark_eV": -0.5}, "Ni 3d": {"electrons_per_atom": 8.9, "centre_eV": -1.89, "lower_mark_eV": -3.5, "upper_mark_eV": -0.9}, "P 3p": {"electrons_per_atom": 3.9, "centre_eV": -3.49, "lower_mark_eV": -5.1, "upper_mark_eV": -0.9}}, "states_at_the_fermi_level_per_eV_per_atom": 0.39, "mean_states_per_eV_per_atom_in_ranges_from_the_fermi_level": {"−1.5 to 0 eV": 0.9, "−0.3 to 0 eV": 0.38, "0 to 0.3 eV": 0.57, "0 to 1.5 eV": 0.44}, "shares_at_the_fermi_level_percent": {"La 5d": 45, "Ni 3d": 27, "P 3p": 14, "La 4f": 4, "the rest": 10}, "states_at_the_fermi_level_per_eV_per_atom_of_its_element": {"La 5d": 0.52, "La 4f": 0.048, "Ni 3d": 0.31, "P 3p": 0.17}}, "ground_state": {"method": "r²SCAN", "program": "our DFT code", "energy_above_hull_meV_per_atom": 0, "magnetic_order": "none"}, "notes_on_the_results": {"notes": ["Part of La 5d lies far down, among the s bands, which pull its lower mark down to −8.5 eV, and can pull its centre too, which comes out at −2.93 eV, so neither is given as a value.", "Within 1.5 eV of the Fermi level the density of states, per eV and atom and averaged over about 0.1 eV, is highest (1.69) at −0.80 eV. It stays above half of that from −2.38 to −0.63 eV, which reaches beyond those 1.5 eV. Within 1.5 eV of the Fermi level it is lowest (0.098) at +1.40 eV."]}, "run_times": {"this_property": ["Our DFT code, r²SCAN single point with density of states (6 atoms, 500 k-points, 2,888-point k-mesh for the density of states): 25 s on 4 vCPUs (AMD EPYC)."]}}